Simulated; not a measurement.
{"material": "amorphous Ge₁₉Te₆₉Se₁₂", "family": "selector and phase-change alloys", "design": {"base": "Te", "second": "Se", "second_percent": 12, "third": "Ge", "third_percent": 19, "fourth": null, "fourth_percent": 0}, "nominal_atomic_percent": {"Ge": 19.0, "Se": 12.0, "Te": 69.0}, "method": "One cell of this glass, which learned potentials quenched from the melt and DFT then relaxed. One cell's values scatter about the glass's. The melts were cooled under a load, which was chosen to bring six trial glasses near their measured densities. So fast a quench leaves more disorder than a real glass has, and the composition may really crystallise or unmix. VASP then calculated the cells in r²SCAN+rVV10 at one k-point, without spin. A cell counts as relaxed if no force is over 0.15 eV/Å. A learned potential proposes how the ions follow a strain or a field, and directions in which it slides are pinned. That can leave one cell's modulus a fifth too high. The moduli are Voigt's averages, an upper bound. Neighbours are counted within 0.4 Å of the sum of their covalent radii but not across four-membered rings, and their means are over the atoms. The mean bond length averages each kind of bond's median. The formation energy is from the elements' crystals and molecules, whose runs had their own cutoff and k-meshes, with no correction. The electrons' responses are plain r²SCAN's. The spectrum is of independent electrons on a finer mesh, with the empty bands raised by HSE06's shift. Tauc's line is fitted where α is 100,000 to 400,000 per cm. The index is at 1550 nm, from that spectrum alone. The index leaves out the defects' absorption, below the Tauc gap or under 0.25 eV in r²SCAN. A nearly gapless cell's index can be a fifth from the others'.", "check_against_measurements": {"summary": "Against measurements on chalcogenide films and glasses, this method's mean error, and its root-mean-square error in a change, were: density 3% low and 4% (32 cases, and 1 with no value); Young's modulus 14% low and 20% (32 cases); index 7% high and 11% (18 cases); dielectric constant κ 4% high and 24% (8 cases, and 2 with no value); Tauc gap 22% low and 29% (27 cases). Over amorphous materials of all sorts, they were 1% high and 2% for 50 bond lengths, and 1% high and 13% for 53 coordination numbers. Between like materials the Tauc gap did no better than predicting no change. There were too few cases to judge dielectric constant κ. No formation energy or thermal conductivity was compared.", "properties": {"density": {"bar": "met", "least_change_taken_as_resolved": "10%"}, "Young's modulus": {"bar": "missed, with an error in a change of 20%, against a bar of 13% and 44% for predicting no change", "least_change_taken_as_resolved": "22%"}, "refractive index": {"bar": "missed, with an error in a change of 11%, against a bar of 3.5% and 22% for predicting no change", "least_change_taken_as_resolved": "13%"}, "mean bond length": {"bar": "missed, with an error in a change of 2.7% among films, against a bar of 2% and 22% for predicting no change", "least_change_taken_as_resolved": "4%"}, "mean coordination number": {"bar": "missed, with an error in a change of 13% (15% among films), against a bar of 10% and 69% for predicting no change", "least_change_taken_as_resolved": "17%"}}, "failed": {"Tauc gap, between like materials": "an error in a change of 29%, against a bar of 9% and 24% for predicting no change"}}, "atoms_in_the_cell": {"Ge": 19, "Se": 12, "Te": 69}, "density_g_per_cm3": 5.406, "youngs_modulus_gpa": 22.028, "mean_coordination": 2.56, "mean_bond_length_angstrom": 2.7, "formation_energy_ev_per_atom": 0.042, "refractive_index": 4.513, "tauc_gap_ev": 0.713, "bulk_modulus_gpa": 16.06, "shear_modulus_gpa": 8.663, "hse06_gap_between_levels_at_gamma_ev": 0.819, "failures": ["It gave no response to a field. Its ε∞ was very uneven or far too large, as a level in the gap can make it, and is left out."], "structure_from_the_learned_potential": {"cubic_cell_side_angstrom": 15.059, "positions_angstrom": {"Ge": [[2.798, 8.246, 10.601], [12.751, 14.162, 10.207], [11.43, 1.072, 3.025], [11.824, 12.396, 11.785], [5.467, 5.123, 9.798], [6.209, 12.22, 3.838], [14.043, 13.945, 4.963], [6.199, 11.948, 10.387], [5.163, 11.041, 7.253], [1.094, 1.075, 10.435], [4.41, 7.144, 12.199], [1.95, 13.475, 14.861], [8.772, 2.692, 10.279], [13.983, 14.329, 0.903], [3.136, 2.053, 7.675], [5.205, 4.218, 6.497], [0.987, 6.075, 12.872], [1.192, 5.588, 5.229], [2.738, 9.805, 13.81]], "Se": [[8.011, 13.568, 10.537], [6.915, 5.241, 7.744], [4.533, 12.842, 8.994], [4.659, 8.452, 14.161], [8.875, 1.488, 8.227], [3.429, 1.212, 9.877], [3.545, 8.247, 8.388], [14.82, 12.832, 14.17], [5.484, 11.718, 12.672], [5.186, 1.792, 6.477], [6.851, 12.515, 6.05], [13.526, 10.692, 11.573]], "Te": [[2.986, 13.761, 5.747], [10.227, 10.09, 3.912], [10.999, 7.204, 12.994], [8.242, 13.131, 2.434], [10.118, 1.302, 12.07], [6.243, 0.615, 1.093], [15.047, 6.244, 2.493], [2.867, 4.679, 7.635], [6.362, 2.868, 11.205], [1.392, 0.182, 1.623], [7.972, 5.626, 4.063], [5.153, 4.823, 3.931], [4.061, 13.665, 3.227], [7.643, 12.439, 13.866], [11.276, 12.884, 14.326], [6.135, 9.657, 3.123], [1.993, 9.883, 4.074], [14.342, 10.834, 1.518], [12.976, 8.625, 7.035], [11.377, 13.421, 8.027], [14.38, 4.33, 13.745], [8.938, 9.391, 14.093], [13.611, 2.158, 3.943], [12.415, 0.517, 6.406], [12.354, 1.683, 10.427], [0.424, 7.137, 10.557], [13.095, 1.23, 14.368], [10.049, 5.429, 0.262], [6.622, 8.458, 5.517], [12.276, 4.685, 3.819], [6.786, 6.916, 11.323], [9.355, 9.064, 6.229], [11.974, 13.501, 3.027], [13.721, 11.984, 6.85], [0.659, 8.257, 14.41], [3.318, 7.311, 4.577], [0.998, 0.918, 6.751], [6.899, 14.995, 8.6], [13.226, 5.966, 7.774], [9.711, 13.112, 4.813], [11.214, 4.696, 6.433], [1.587, 11.108, 6.581], [2.35, 7.581, 1.711], [3.226, 14.574, 12.902], [3.272, 4.868, 12.718], [11.822, 8.971, 10.713], [11.62, 10.315, 0.35], [9.856, 11.134, 10.526], [0.88, 8.46, 7.582], [14.931, 2.673, 8.763], [0.226, 13.663, 10.068], [7.321, 0.137, 13.653], [11.521, 7.814, 2.703], [10.725, 1.798, 0.642], [9.944, 4.941, 9.652], [6.909, 9.885, 9.044], [4.532, 2.552, 0.118], [3.246, 11.417, 0.732], [13.945, 8.998, 3.636], [8.175, 3.198, 2.692], [12.019, 4.94, 11.648], [1.049, 3.826, 1.415], [2.327, 3.446, 3.946], [2.586, 10.736, 11.397], [8.147, 3.979, 13.586], [9.46, 1.667, 4.626], [6.137, 4.812, 0.258], [8.378, 7.553, 1.036], [1.275, 1.582, 13.014]]}}, "structure_relaxed_by_dft": {"cubic_cell_side_angstrom": 15.066, "positions_angstrom": {"Ge": [[2.771, 8.357, 10.699], [12.679, 14.192, 10.182], [11.526, 1.158, 3.036], [11.87, 12.371, 11.716], [5.411, 5.326, 9.513], [6.185, 12.161, 3.851], [14.073, 14.09, 4.972], [6.273, 11.811, 10.44], [4.98, 10.791, 7.264], [1.069, 1.072, 10.418], [4.413, 7.259, 12.243], [1.926, 13.452, 0.065], [8.71, 2.665, 10.253], [13.993, 14.564, 1.048], [3.257, 1.855, 7.714], [5.247, 4.125, 6.404], [1.006, 6.175, 12.948], [1.114, 5.551, 5.141], [2.805, 9.88, 13.968]], "Se": [[8.107, 13.381, 10.383], [6.988, 5.262, 7.551], [4.577, 12.643, 9.046], [4.694, 8.438, 14.28], [8.84, 1.437, 8.224], [3.426, 0.933, 9.903], [3.493, 8.137, 8.468], [14.734, 12.643, 14.691], [5.687, 11.599, 12.745], [5.282, 1.673, 6.438], [6.62, 12.35, 6.133], [13.743, 10.834, 11.537]], "Te": [[3.043, 13.772, 5.873], [10.228, 10.291, 4.113], [11.102, 7.269, 12.911], [8.183, 13.146, 2.409], [9.989, 1.266, 12.081], [6.204, 0.479, 0.853], [0.105, 6.202, 2.493], [2.952, 4.464, 7.75], [6.192, 3.034, 10.938], [1.35, 0.136, 1.892], [8.005, 5.496, 3.802], [5.084, 4.78, 3.841], [4.168, 13.803, 3.315], [7.881, 12.502, 13.76], [11.277, 12.927, 14.247], [6.093, 9.605, 3.106], [1.948, 9.896, 4.211], [14.296, 10.934, 1.832], [13.065, 8.821, 6.795], [11.336, 13.448, 7.949], [14.47, 4.346, 13.818], [8.884, 9.495, 14.137], [13.763, 2.111, 3.951], [12.419, 0.598, 6.384], [12.29, 1.659, 10.434], [0.375, 7.239, 10.638], [12.976, 1.274, 14.486], [9.798, 5.668, 0.007], [6.64, 8.351, 5.472], [12.272, 4.878, 3.589], [6.892, 7.219, 11.268], [9.224, 9.186, 6.349], [12.171, 13.62, 2.845], [13.669, 12.074, 6.885], [0.739, 8.303, 14.573], [3.246, 7.359, 4.737], [1.106, 0.812, 6.7], [6.894, 14.893, 8.542], [13.269, 6.082, 7.464], [9.677, 13.055, 4.724], [11.218, 4.828, 6.15], [1.6, 11.13, 6.752], [2.453, 7.696, 1.898], [3.06, 14.471, 13.042], [3.307, 4.932, 12.618], [12.244, 8.966, 10.586], [11.413, 10.395, 0.28], [10.091, 10.889, 10.458], [0.941, 8.428, 7.642], [0.032, 2.789, 8.766], [0.159, 13.67, 10.125], [7.14, 0.128, 13.327], [11.464, 7.649, 2.82], [10.556, 1.936, 0.778], [9.951, 4.914, 9.725], [6.849, 9.534, 9.231], [4.526, 2.455, 14.92], [3.396, 11.484, 0.902], [13.836, 8.762, 3.859], [8.088, 2.884, 2.763], [11.998, 4.909, 11.744], [1.128, 3.868, 1.312], [2.375, 3.419, 3.95], [2.62, 10.813, 11.537], [7.824, 4.706, 13.063], [9.623, 1.609, 4.745], [6.156, 4.605, 0.282], [8.251, 7.728, 1.179], [1.258, 1.599, 12.998]]}}, "run_times": ["melt and quench on a learned NEP in LAMMPS, and an anneal on PET-MAD-S 1.6, 6 runs (100 atoms): 1,133 to 1,235 s each on 4 vCPUs (AMD EPYC).", "r²SCAN+rVV10 relaxation in VASP, 6 runs (100 atoms): 718 to 2,584 s each on 16 vCPUs (AMD EPYC, Intel Xeon).", "r²SCAN response to a field in VASP, with no result, 2 runs: 117 to 197 s each on 16 vCPUs (AMD EPYC).", "r²SCAN+rVV10 elastic constants in VASP, 6 runs (100 atoms): 1,131 to 1,617 s each on 16 vCPUs (AMD EPYC, Intel Xeon).", "HSE06 levels in VASP, 4 runs (100 atoms): 189 to 345 s each on 16 vCPUs (AMD EPYC, Intel Xeon).", "r²SCAN optical spectrum in VASP, 4 runs (100 atoms): 601 to 1,126 s each on 16 vCPUs (AMD EPYC).", "r²SCAN response to a field in VASP, 2 runs (100 atoms): 4,949 to 7,844 s each on 16 vCPUs (AMD EPYC).", "r²SCAN+rVV10 force constants in VASP (100 atoms): 817 s on 16 vCPUs (AMD EPYC)."]}